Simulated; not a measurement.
{"material": "PbZrO₃/Ba₀.₅Ca₀.₅SnO₃ on PbZrO₃(001)", "family": "junctions of perovskite oxides", "design": {"substrate": "PbZrO3", "face": "001", "first": "PbZrO3", "second": "Ba0.5Ca0.5SnO3"}, "junction": "PbZrO₃/Ba₀.₅Ca₀.₅SnO₃ on PbZrO₃(001)", "structure": "perovskite", "substrate": "PbZrO₃", "face": "(001)", "method": {"program": "dft", "version": "0.2.0 for most permittivities and relaxations of superlattices", "settings": "PAW at 520 eV. Each layer is relaxed in r²SCAN as a strained bulk crystal. Its band edges are those of a dielectric-dependent hybrid, which is PBE0 with its share of exact exchange set once to the inverse of the layer's electronic permittivity in r²SCAN. r²SCAN adds the shifts from a finer k-mesh and from spin–orbit coupling. The potentials at the atoms of an r²SCAN superlattice line up the two layers, whose middles are held while the interfaces relax, and the barriers are the mean of its two interfaces'."}, "check_against_measurements": {"summary": "The barrier for holes was compared with five measured junctions (Schafranek et al., 2011; Treske et al., 2015; Baniecki et al., 2017; Kim et al., 2019; Hoffmann et al., 2026), which are too few for a verdict. Two of the five are photoemission values that their authors think 0.3 and 0.4 eV too small, and two more junctions were left out since laboratories disagree. Its mean error was 0.58 eV in a value, more than the measured values' mean size of 0.34 eV, and 0.43 eV in a change between two junctions, which beats predicting no change (0.73 eV) only through one of the five. Two barriers calculated as 1.1 eV were measured as 0.16 and 0.30 eV, and one calculated as −0.54 eV as 0.15 eV. HSE06, which hadn't been chosen beforehand, did better on the same five, with 0.37 eV in a value and 0.16 eV in a change. The barrier for electrons did worse than predicting no change, with a mean error of 1.2 eV on six junctions, whose values were derived from valence offsets and gaps, or from tunnelling fits that their authors call underestimates (Kim et al., 2017 and 2019; Cho et al., 2021). Alloys and the gaps are unchecked.", "properties": {"barrier for holes": {"bar": "missed, with too few cases, an error in a change of 0.43 eV, against a bar of 0.35 and 0.73 for predicting no change, and an error in a value of 0.58 eV, against a bar of 0.17", "least_change_taken_as_resolved": "0.75 eV"}}, "failed": {"barrier for electrons": "an error in a change of 0.83 eV, against a bar of 0.13 and 0.27 for predicting no change"}}, "warnings": "An alloy is one small ordered cell, the interfaces are undoped, and the atoms don't vibrate. Whether a layer could be grown, or would relax its strain, separate or take another structure, is untested. Each bulk layer keeps a centre of inversion, so a ferroelectric is calculated unpolarised. The superlattice's free planes can polarise. In five junctions with a titanate, barring their moves in the plane changed the r²SCAN line-up by up to 0.05 eV. Relaxed in the DFT code's r²SCAN, eleven alloys' lattice constants lay from 0.1% below to 0.8% above the interpolated ones, so an alloy's strains can be out by that much. Two B cations in equal amounts are in rock-salt order, whose gap may be far from a random alloy's. The layers share an AO plane at one interface and a BO₂ plane at the other, and the barriers are the mean of the two. Those planes leave no charge even where the cations' valences differ, so any electron gas is left out.", "definitions": "The barrier for electrons is the second layer's conduction edge less the first's, and that for holes is the first's valence edge less the second's. Of the four methods, the last is the result, and the only one that the check against measurements speaks of. The substrate only sets the lattice in the plane. Strain is positive under tension, against a lattice that in an alloy is interpolated linearly between calculated ones.", "barriers_from_the_first_layer_into_the_second_eV": {"r²SCAN": {"electrons": -1.586, "holes": 0.655}, "HSE06": {"electrons": -1.65, "holes": 1.026}, "dielectric-dependent hybrid": {"electrons": -1.486, "holes": 1.329}, "that hybrid with spin–orbit coupling": {"electrons": -1.142, "holes": 1.32}}, "calculated_alignment": "staggered (type II)", "layers": [{"material": "PbZrO₃", "is_an_ordered_model_of_an_alloy": false, "strains_along_the_cell_vectors_in_the_plane_percent": [0.0, 0.0], "principal_strains_in_the_plane_percent": [0.0, 0.0], "strain_along_the_growth_percent": -0.1, "mean_bonds_A": {"Zr–O": 2.107}, "mean_B_O_B_angles_degrees": {"in the plane": 157.4, "across the plane": 157.4}, "electronic_permittivity_r2scan": 5.93, "share_of_exact_exchange": 0.169, "orbitals_of_the_edges_r2scan": {"valence": {"O 2p": 0.764, "Pb 6s": 0.226, "Pb 6p": 0.005}, "conduction": {"O 2s": 0.13, "O 2p": 0.056, "Zr 4s": 0.01, "Zr 5s": 0.012, "Zr 4d": 0.181, "Pb 6p": 0.611}}, "gap_eV": {"r²SCAN": 3.12, "HSE06": 3.706, "dielectric-dependent hybrid": 3.826, "that hybrid with spin–orbit coupling": 3.495}, "structure_before_relaxing_A": {"symbols": ["O", "O", "O", "O", "O", "O", "O", "O", "O", "O", "O", "O", "Zr", "Zr", "Zr", "Zr", "Pb", "Pb", "Pb", "Pb"], "cell": [[5.846, 0.0, 0.0], [0.0, 5.846, 0.0], [0.0, 0.0, 8.267]], "positions": [[1.31535, 1.60765, -0.206687], [4.23835, 1.31535, 0.206687], [1.60765, 4.53065, -0.206687], [4.53065, 4.23835, 0.206687], [0.292283, 0.0, 2.06675], [2.630717, 2.923, 2.06675], [1.31535, 1.60765, 4.340187], [4.23835, 1.31535, 3.926813], [1.60765, 4.53065, 4.340187], [4.53065, 4.23835, 3.926813], [-0.292283, 0.0, 6.20025], [3.215283, 2.923, 6.20025], [0.0, 0.0, 0.0], [2.923, 2.923, 0.0], [0.0, 0.0, 4.1335], [2.923, 2.923, 4.1335], [2.923, 0.0, 2.06675], [0.0, 2.923, 2.06675], [2.923, 0.0, 6.20025], [0.0, 2.923, 6.20025]]}, "structure_after_relaxing_A": {"symbols": ["O", "O", "O", "O", "O", "O", "O", "O", "O", "O", "O", "O", "Zr", "Zr", "Zr", "Zr", "Pb", "Pb", "Pb", "Pb"], "cell": [[5.846, 0.0, 0.0], [0.0, 5.846, 0.0], [0.0, 0.0, 8.258414]], "positions": [[1.268742, 1.652184, 7.945999], [4.191742, 1.270816, 0.312415], [1.654258, 4.575184, 7.945999], [4.577258, 4.193816, 0.312415], [0.409885, 0.046191, 2.064603], [2.513115, 2.969191, 2.064603], [1.268742, 1.652184, 4.441622], [4.191742, 1.270816, 3.816792], [1.654258, 4.575184, 4.441622], [4.577258, 4.193816, 3.816792], [5.436115, -0.046191, 6.19381], [3.332885, 2.876809, 6.19381], [0.0, -0.0, 0.0], [2.923, 2.923, 0.0], [0.0, -0.0, 4.129207], [2.923, 2.923, 4.129207], [2.966443, -0.073087, 2.064603], [-0.043443, 2.849913, 2.064603], [2.879557, 0.073087, 6.19381], [0.043443, 2.996087, 6.19381]]}}, {"material": "Ba₀.₅Ca₀.₅SnO₃", "is_an_ordered_model_of_an_alloy": true, "strains_along_the_cell_vectors_in_the_plane_percent": [2.26, 2.26], "principal_strains_in_the_plane_percent": [2.26, 2.26], "strain_along_the_growth_percent": -1.08, "mean_bonds_A": {"Sn–O": 2.082}, "mean_B_O_B_angles_degrees": {"in the plane": 161.4, "across the plane": 154.4}, "electronic_permittivity_r2scan": 4.23, "share_of_exact_exchange": 0.236, "orbitals_of_the_edges_r2scan": {"valence": {"O 2p": 0.986, "Ba 5p": 0.012}, "conduction": {"O 2s": 0.221, "O 2p": 0.227, "Sn 5s": 0.459, "Ba 5s": 0.005, "Ba 6s": 0.047, "Ca 4s": 0.039}}, "gap_eV": {"r²SCAN": 2.188, "HSE06": 3.082, "dielectric-dependent hybrid": 3.669, "that hybrid with spin–orbit coupling": 3.672}, "structure_before_relaxing_A": {"symbols": ["O", "O", "O", "O", "O", "O", "O", "O", "O", "O", "O", "O", "Sn", "Sn", "Sn", "Sn", "Ba", "Ca", "Ba", "Ca"], "cell": [[5.846, 0.0, 0.0], [0.0, 5.846, 0.0], [0.0, 0.0, 7.978465]], "positions": [[1.31535, 1.60765, -0.199438], [4.23835, 1.31535, 0.199438], [1.60765, 4.53065, -0.199438], [4.53065, 4.23835, 0.199438], [0.292334, 0.0, 1.994616], [2.630666, 2.923, 1.994616], [1.31535, 1.60765, 4.188671], [4.23835, 1.31535, 3.789794], [1.60765, 4.53065, 4.188671], [4.53065, 4.23835, 3.789794], [-0.292334, 0.0, 5.983849], [3.215334, 2.923, 5.983849], [0.0, 0.0, 0.0], [2.923, 2.923, 0.0], [0.0, 0.0, 3.989233], [2.923, 2.923, 3.989233], [2.923, 0.0, 1.994616], [0.0, 2.923, 1.994616], [2.923, 0.0, 5.983849], [0.0, 2.923, 5.983849]]}, "structure_after_relaxing_A": {"symbols": ["O", "O", "O", "O", "O", "O", "O", "O", "O", "O", "O", "O", "Sn", "Sn", "Sn", "Sn", "Ba", "Ca", "Ba", "Ca"], "cell": [[5.846, 0.0, 0.0], [0.0, 5.846, 0.0], [0.0, 0.0, 7.999014]], "positions": [[1.2716, 1.649697, 7.634223], [4.279434, 1.359769, 0.171445], [1.566566, 4.486231, 7.827568], [4.5744, 4.196303, 0.364791], [0.28981, 0.304048, 1.999753], [2.44323, 2.829468, 1.999753], [1.2716, 1.649697, 4.364298], [4.279434, 1.359769, 3.828062], [1.566566, 4.486231, 4.170952], [4.5744, 4.196303, 3.634716], [5.55619, -0.304048, 5.99926], [3.40277, 3.016532, 5.99926], [0.0, 0.0, 0.0], [2.923, 2.923, 0.0], [-0.0, 0.0, 3.999507], [2.923, 2.923, 3.999507], [2.940251, -0.075813, 1.999753], [-0.016618, 2.746385, 1.999753], [2.905749, 0.075813, 5.99926], [0.016618, 3.099615, 5.99926]]}}], "superlattice": {"thicknesses_A": {"Ba₀.₅Ca₀.₅SnO₃": 22.0, "PbZrO₃": 26.8}, "atoms_held": [1, 3, 6, 8, 11, 14, 17, 20, 23, 26, 29, 31, 34, 36, 39, 42, 45, 48, 51, 53, 56, 59, 63, 66, 70, 73, 76, 79, 82, 85, 89, 92, 95, 98, 102, 105, 108, 111, 115, 118], "structure_before_relaxing_A": {"symbols": ["O", "O", "O", "O", "O", "O", "O", "O", "O", "O", "O", "O", "O", "O", "O", "O", "O", "O", "O", "O", "O", "O", "O", "O", "O", "O", "O", "O", "O", "O", "O", "O", "O", "Sn", "Sn", "Sn", "Sn", "Sn", "Sn", "Sn", "Sn", "Sn", "Sn", "Sn", "Ba", "Ba", "Ba", "Ca", "Ca", "Ca", "Ba", "Ba", "Ca", "Ca", "Ca", "O", "O", "O", "O", "O", "O", "O", "O", "O", "O", "O", "O", "O", "O", "O", "O", "O", "O", "O", "O", "O", "O", "O", "O", "O", "O", "O", "O", "O", "O", "O", "O", "O", "O", "O", "O", "O", "O", "O", "Zr", "Zr", "Zr", "Zr", "Zr", "Zr", "Zr", "Zr", "Zr", "Zr", "Zr", "Zr", "Zr", "Pb", "Pb", "Pb", "Pb", "Pb", "Pb", "Pb", "Pb", "Pb", "Pb", "Pb", "Pb", "Pb"], "cell": [[5.846, 0.0, 0.0], [0.0, 5.846, 0.0], [0.0, 0.0, 48.837134]], "positions": [[1.2716, 1.649697, 48.472343], [1.2716, 1.649697, 7.634223], [1.2716, 1.649697, 15.633237], [4.279434, 1.359769, 8.170459], [4.279434, 1.359769, 16.169473], [1.566566, 4.486231, 48.665688], [1.566566, 4.486231, 7.827568], [1.566566, 4.486231, 15.826582], [4.5744, 4.196303, 8.363805], [4.5744, 4.196303, 16.362819], [0.28981, 0.304048, 1.999753], [0.28981, 0.304048, 9.998767], [0.28981, 0.304048, 17.997781], [2.44323, 2.829468, 1.999753], [2.44323, 2.829468, 9.998767], [2.44323, 2.829468, 17.997781], [1.2716, 1.649697, 4.364298], [1.2716, 1.649697, 12.363312], [1.2716, 1.649697, 20.362326], [4.279434, 1.359769, 3.828062], [4.279434, 1.359769, 11.827076], [4.279434, 1.359769, 19.82609], [1.566566, 4.486231, 4.170952], [1.566566, 4.486231, 12.169966], [1.566566, 4.486231, 20.16898], [4.5744, 4.196303, 3.634716], [4.5744, 4.196303, 11.63373], [4.5744, 4.196303, 19.632744], [5.55619, 5.541952, 5.99926], [5.55619, 5.541952, 13.998274], [3.40277, 3.016532, 5.99926], [3.40277, 3.016532, 13.998274], [3.40277, 3.016532, 21.997288], [-0.0, -0.0, 0.0], [-0.0, -0.0, 7.999014], [-0.0, -0.0, 15.998028], [2.923, 2.923, 7.999014], [2.923, 2.923, 15.998028], [-0.0, -0.0, 3.999507], [-0.0, -0.0, 11.998521], [-0.0, -0.0, 19.997535], [2.923, 2.923, 3.999507], [2.923, 2.923, 11.998521], [2.923, 2.923, 19.997535], [2.940251, 5.770187, 1.999753], [2.940251, 5.770187, 9.998767], [2.940251, 5.770187, 17.997781], [5.829382, 2.746385, 1.999753], [5.829382, 2.746385, 9.998767], [5.829382, 2.746385, 17.997781], [2.905749, 0.075813, 5.99926], [2.905749, 0.075813, 13.998274], [0.016618, 3.099615, 5.99926], [0.016618, 3.099615, 13.998274], [0.016618, 3.099615, 21.997288], [1.268742, 1.652184, 23.749477], [1.268742, 1.652184, 32.007891], [1.268742, 1.652184, 40.266305], [4.191742, 1.270816, 24.374307], [4.191742, 1.270816, 32.632721], [4.191742, 1.270816, 40.891135], [4.191742, 1.270816, 0.312415], [1.654258, 4.575184, 23.749477], [1.654258, 4.575184, 32.007891], [1.654258, 4.575184, 40.266305], [4.577258, 4.193816, 24.374307], [4.577258, 4.193816, 32.632721], [4.577258, 4.193816, 40.891135], [4.577258, 4.193816, 0.312415], [0.409885, 0.046191, 26.126495], [0.409885, 0.046191, 34.384909], [0.409885, 0.046191, 42.643323], [2.513115, 2.969191, 26.126495], [2.513115, 2.969191, 34.384909], [2.513115, 2.969191, 42.643323], [1.268742, 1.652184, 28.503514], [1.268742, 1.652184, 36.761928], [1.268742, 1.652184, 45.020342], [4.191742, 1.270816, 27.878684], [4.191742, 1.270816, 36.137098], [4.191742, 1.270816, 44.395512], [1.654258, 4.575184, 28.503514], [1.654258, 4.575184, 36.761928], [1.654258, 4.575184, 45.020342], [4.577258, 4.193816, 27.878684], [4.577258, 4.193816, 36.137098], [4.577258, 4.193816, 44.395512], [5.436115, 5.799809, 21.997288], [5.436115, 5.799809, 30.255702], [5.436115, 5.799809, 38.514116], [5.436115, 5.799809, 46.77253], [3.332885, 2.876809, 30.255702], [3.332885, 2.876809, 38.514116], [3.332885, 2.876809, 46.77253], [-0.0, -0.0, 24.061892], [-0.0, -0.0, 32.320306], [-0.0, -0.0, 40.57872], [2.923, 2.923, 24.061892], [2.923, 2.923, 32.320306], [2.923, 2.923, 40.57872], [2.923, 2.923, 0.0], [-0.0, -0.0, 28.191099], [-0.0, -0.0, 36.449513], [-0.0, -0.0, 44.707927], [2.923, 2.923, 28.191099], [2.923, 2.923, 36.449513], [2.923, 2.923, 44.707927], [2.966443, 5.772913, 26.126495], [2.966443, 5.772913, 34.384909], [2.966443, 5.772913, 42.643323], [5.802557, 2.849913, 26.126495], [5.802557, 2.849913, 34.384909], [5.802557, 2.849913, 42.643323], [2.879557, 0.073087, 21.997288], [2.879557, 0.073087, 30.255702], [2.879557, 0.073087, 38.514116], [2.879557, 0.073087, 46.77253], [0.043443, 2.996087, 30.255702], [0.043443, 2.996087, 38.514116], [0.043443, 2.996087, 46.77253]]}, "structure_after_relaxing_A": {"symbols": ["O", "O", "O", "O", "O", "O", "O", "O", "O", "O", "O", "O", "O", "O", "O", "O", "O", "O", "O", "O", "O", "O", "O", "O", "O", "O", "O", "O", "O", "O", "O", "O", "O", "Sn", "Sn", "Sn", "Sn", "Sn", "Sn", "Sn", "Sn", "Sn", "Sn", "Sn", "Ba", "Ba", "Ba", "Ca", "Ca", "Ca", "Ba", "Ba", "Ca", "Ca", "Ca", "O", "O", "O", "O", "O", "O", "O", "O", "O", "O", "O", "O", "O", "O", "O", "O", "O", "O", "O", "O", "O", "O", "O", "O", "O", "O", "O", "O", "O", "O", "O", "O", "O", "O", "O", "O", "O", "O", "O", "Zr", "Zr", "Zr", "Zr", "Zr", "Zr", "Zr", "Zr", "Zr", "Zr", "Zr", "Zr", "Zr", "Pb", "Pb", "Pb", "Pb", "Pb", "Pb", "Pb", "Pb", "Pb", "Pb", "Pb", "Pb", "Pb"], "cell": [[5.846, 0.0, 0.0], [0.0, 5.846, 0.0], [0.0, 0.0, 48.837134]], "positions": [[1.360555, 1.559229, 48.547034], [1.2716, 1.649697, 7.634223], [1.267436, 1.647589, 15.647551], [4.279434, 1.359769, 8.170459], [4.283573, 1.360946, 16.204645], [1.630449, 4.541671, 48.590763], [1.566566, 4.486231, 7.827568], [1.565821, 4.478787, 15.805646], [4.5744, 4.196303, 8.363805], [4.570321, 4.192683, 16.356844], [0.303791, 0.284498, 2.005378], [0.28981, 0.304048, 9.998767], [0.332102, 0.264209, 18.006394], [2.477486, 2.870532, 2.014429], [2.44323, 2.829468, 9.998767], [2.421088, 2.877857, 18.022742], [1.24977, 1.668888, 4.358681], [1.2716, 1.649697, 12.363312], [1.31266, 1.630932, 20.395612], [4.276253, 1.360922, 3.811757], [4.279434, 1.359769, 11.827076], [4.3298, 1.387482, 19.735622], [1.571886, 4.496853, 4.181497], [1.566566, 4.486231, 12.169966], [1.627512, 4.515381, 20.319848], [4.58013, 4.192652, 3.652509], [4.5744, 4.196303, 11.63373], [4.644961, 4.16477, 19.613441], [5.552112, 5.54682, 6.00162], [5.55619, 5.541952, 13.998274], [3.404534, 3.010136, 6.00251], [3.40277, 3.016532, 13.998274], [3.45988, 3.013094, 21.992928], [0.012486, -0.012551, -0.026049], [0.0, 0.0, 7.999014], [0.003895, -0.012814, 16.005587], [2.923, 2.923, 7.999014], [2.915857, 2.921057, 16.00855], [0.001616, -0.003791, 3.999576], [0.0, 0.0, 11.998521], [-0.001042, 0.009068, 20.01431], [2.918334, 2.927614, 4.008194], [2.923, 2.923, 11.998521], [2.964335, 2.904024, 20.020247], [2.956207, 5.76084, 1.970997], [2.940251, 5.770187, 9.998767], [2.951688, 5.75086, 18.029173], [5.84222, 2.720761, 2.099884], [5.829382, 2.746385, 9.998767], [5.800479, 2.710281, 17.960378], [2.904696, 0.081536, 5.996469], [2.905749, 0.075813, 13.998274], [0.012947, 3.106194, 6.014032], [0.016618, 3.099615, 13.998274], [0.033785, 3.158949, 21.895339], [1.18984, 1.726259, 23.621215], [1.268742, 1.652184, 32.007891], [1.27815, 1.642685, 40.278676], [4.137876, 1.243612, 24.302287], [4.191742, 1.270816, 32.632721], [4.193008, 1.270703, 40.866321], [4.340777, 1.371373, 0.15569], [1.632301, 4.577902, 23.717695], [1.654258, 4.575184, 32.007891], [1.655284, 4.573188, 40.263555], [4.56119, 4.203818, 24.338709], [4.577258, 4.193816, 32.632721], [4.575707, 4.193538, 40.870527], [4.635117, 4.187856, 0.354703], [0.400291, -0.103593, 26.086397], [0.409885, 0.046191, 34.384909], [0.396109, -0.125073, 42.646621], [2.547472, 3.055236, 26.088519], [2.513115, 2.969191, 34.384909], [2.555942, 3.075221, 42.643994], [1.286277, 1.63727, 28.471236], [1.268742, 1.652184, 36.761928], [1.274971, 1.640264, 44.98153], [4.201437, 1.282173, 27.904247], [4.191742, 1.270816, 36.137098], [4.191969, 1.263262, 44.485702], [1.639783, 4.563254, 28.476018], [1.654258, 4.575184, 36.761928], [1.674108, 4.585908, 44.96576], [4.553591, 4.220579, 27.84216], [4.577258, 4.193816, 36.137098], [4.577118, 4.192019, 44.399721], [5.469511, 5.595874, 21.990592], [5.464777, 5.718225, 30.239904], [5.436115, 5.799809, 38.514116], [5.514493, 5.635901, 46.785646], [3.327918, 3.016671, 30.242276], [3.332885, 2.876809, 38.514116], [3.302855, 3.120962, 46.76399], [-0.01233, 0.067141, 24.027094], [0.0, 0.0, 32.320306], [-0.011124, 0.028621, 40.573833], [2.903325, 2.901863, 24.008904], [2.923, 2.923, 32.320306], [2.929046, 2.905239, 40.56765], [2.95059, 2.869945, -0.02782], [-0.002886, 0.041718, 28.172043], [0.0, 0.0, 36.449513], [-0.000694, 0.028899, 44.709774], [2.921128, 2.888661, 28.172719], [2.923, 2.923, 36.449513], [2.911655, 2.87339, 44.702158], [2.955203, 5.656012, 26.109159], [2.966443, 5.772913, 34.384909], [2.914313, 5.649676, 42.655096], [5.784189, 3.074618, 26.073516], [5.802557, 2.849913, 34.384909], [5.794486, 3.040116, 42.652211], [2.838395, -0.00109, 22.027148], [2.872371, -0.063826, 30.227753], [2.879557, 0.073087, 38.514116], [2.863927, -0.139663, 46.73562], [0.033452, 3.055748, 30.243868], [0.043443, 2.996087, 38.514116], [-0.020625, 3.069464, 46.857028]]}}, "run_times": ["r²SCAN relaxation of a strained layer in the DFT code, 4 runs (20 atoms): 27 to 74 s each on 16 vCPUs (AMD EPYC).", "r²SCAN bands and permittivity of a strained layer in the DFT code, 2 runs (20 atoms): 80 to 106 s each on 16 vCPUs (AMD EPYC, Intel Xeon).", "r²SCAN, HSE06, dielectric-dependent hybrid and spin–orbit levels of a strained layer in the DFT code, 2 runs (20 atoms): 105 to 276 s each on 16 vCPUs (AMD EPYC, Intel Xeon).", "r²SCAN relaxation of the superlattice (120 atoms): 271 s on 16 vCPUs (Intel Xeon)."]}